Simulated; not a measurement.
{"formula": "CsAlTe2", "space_group": "C2/c", "property": "effective masses", "method": {"name": "r²SCAN+rVV10 without spin–orbit coupling or phonons, as the bare bands' conductivity masses, averaged over each edge's carriers at 300 K", "program": "The DFT code and BoltzTraP2 26.3.1", "known_error": "In our tests against HSE06 with spin–orbit coupling, r²SCAN's mean masses were 8% off for the electrons of 12 semiconductors and 13% off for the holes of nine, which were mostly too light."}, "notes": ["A carrier's mass is the harmonic mean over directions.", "The distance to the next band is the least at one k-point, among the states within 0.1 eV of the edge.", "Spin–orbit coupling on its heavy atoms can change the masses markedly.", "Coordinates of k are in the reciprocal axes of the conventional cell.", "The remaining notes are on the crystal's structure and ground state.", "The gap in r²SCAN+rVV10 is typically 20 to 30% too narrow, by our tests."], "structure": {"cell": {"a": 8.102, "b": 13.249, "c": 6.54, "beta": 114.32}, "sites": [["Cs", "4e", 0, 0.1356, 0.25], ["Al", "4e", 0, 0.5029, 0.25], ["Te", "8f", 0.1919, 0.3879, 0.1032]], "relaxed_in": "r²SCAN+rVV10", "starting_structure": "a calculated one from the Alexandria database"}, "values": {"electron_mass_mₑ": 0.72, "electron_masses_by_direction_mₑ": {"normal to the ab plane": 0.44, "along a": 0.71, "along b": 2.1}, "electron_density_of_states_mass_mₑ": 1.4, "effective_density_of_conduction_states_at_300_K_per_cm3": 4.1e+19, "conduction_bottom_at": "near k = (0.38, 0, 0.31)", "distance_to_the_next_conduction_band_eV": 0.6, "hole_mass_mₑ": 1.1, "hole_masses_by_direction_mₑ": {"at 3° from a": 0.73, "at 3° from the normal to the ab plane": 0.88, "along b": 3.6}, "hole_density_of_states_mass_mₑ": 1.7, "effective_density_of_valence_states_at_300_K_per_cm3": 5.4e+19, "valence_top_at": "near k = (0, 0.42, 0)", "distance_to_the_next_valence_band_eV": 0.3}, "ground_state": {"method": "r²SCAN+rVV10", "program": "dft", "energy_above_hull_meV_per_atom": 0, "magnetic_order": "none"}, "run_times": {"this_property": ["r²SCAN+rVV10 single point with band energies, 5 runs (8 atoms, 36 k-points): from 6 s (bands at 283 k-points) to 16 s (bands at 320 k-points) on 16 vCPUs, summing to 53 s.", "r²SCAN+rVV10 single point with band energies (8 atoms, 36 k-points, bands at 1 k-point): 4 s on 4 vCPUs (AMD EPYC).", "BoltzTraP2, band interpolation and Boltzmann transport (8 atoms, 5 bands, 546 irreducible k-points): 6 s on 4 vCPUs (AMD EPYC).", "Together these used 15 vCPU-minutes."]}}